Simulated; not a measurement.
{"material": "perovskite SrTiO₃, as a (110) film clamped to the lattice of LaNiO₃", "wanted": "its permittivity, soft modes and gap, as a capacitor's dielectric", "series": ["perovskite SrTiO₃, as a (hkl) film clamped to the lattice of LaNiO₃: the film's plane changes", "perovskite SrTiO₃, as a (110) film clamped to the lattice of an electrode: the electrode changes"], "method": "Plane-wave PAW DFT in VASP 6.6.1 (a patched build, r10), at 0 K and without spin, in a neutral periodic cell, Sr₄Ti₄O₁₂. It has a cutoff of 600 eV, mostly the GW potentials, a correction for Pulay stress, and 16 k-points, moved a quarter of a step off Γ. The learned potential PET-MAD searched for distortions from 34 shaken starts, in 2 orientations, and PBEsol relaxed its lowest minimum. Each functional relaxed the atoms and the lattice itself, and went on downhill wherever a vibration at Γ was unstable, alone or with a strain, whose stiffness was taken from the learned potential. So only distortions with this cell's period were tried. The film is a bulk cell with no surfaces, which can stretch and shear out of its plane. Its strain is counted from the stress-free cell's lattice in the same functional, made cubic at its own volume, and is positive in tension. The electrode gives only its lattice, which is relaxed in that functional without spin. The misfit is between the two crystals' lattices, each averaged to its ideal phase's symmetry. Force constants are by central differences: along all 57 directions in PBEsol, and along the soft and polar ones (12 in r²SCAN+rVV10 and 12 in the LDA) in the others, with PBEsol's between the rest. Optical permittivities and Born charges are by perturbation theory, which VASP doesn't have for meta-GGAs. So each permittivity that is labelled r²SCAN+rVV10 has that functional's structure and forces, but PBEsol's optical part and Born charges on that structure. For fields of 1 MV/cm, the atoms are relaxed at fixed strain under the field's forces on their zero-field Born charges, with the symmetry that the field leaves. Gaps are on a finer mesh through Γ. A hybrid's is for the r²SCAN+rVV10 structure, as PBEsol's gap there plus the hybrid's change from it on a coarse mesh. The dielectric-dependent hybrid is PBE0 with its share of exact exchange set to 1 over PBEsol's mean optical permittivity there.", "definitions": "Permittivities are relative and at fixed strain, for one domain with classical ions at 0 K, and have no part from moving walls, hopping defects or carriers. a, b and c are the conventional axes of the ideal perovskite structure, as this cell deforms them. Where it shears them, values along a, b and c are along the three perpendicular directions that lie nearest to them. A mean is a third of the trace. A numerical range is for every force constant being 0.1 eV/Å² stiffer or softer, and a permittivity is given as over a value where a direction that carries a dipole is too flat to resolve. The permittivity between two fields is the change in electric displacement over the change in field, each applied to the relaxed cell. An axis's soft mode is the lowest transverse vibration that gives at least a tenth of the ions' permittivity along it, or else the one that gives most. Where several give about a tenth, a slight change in the forces can change which that is. Even with no strain, a film's plane can split equal vibrations, and so their share. A negative frequency is an imaginary one. A polar distortion is one that allows a polarisation which the ions on their ideal sites wouldn't, and may be only a dopant's off-centring. Shifts are from the nearest ideal sites, less the anions' mean shift. Their polarisation has no part from the electrons, and includes that of the atoms that move around a dopant or vacancy, which isn't ferroelectricity. Space groups hold within 0.012 Å, and coordinations are Hoppe's effective ones. A cell's framework is the bonds of the cations on Ti's sites, up to 1.3 times each one's mean length. The cell counts as its phase while it keeps most of the ideal framework's bonds, gains few others, and keeps roughly its shape, so it may be tilted, distorted, or rebuilt around a dopant.", "known_errors": ["Against measurements, where the first method is judged by marks that were set beforehand. In these checks alone, a cell with any polar distortion counts as having a 1/ε of 0, since none of the measured crystals is ferroelectric.", "1/ε of titanates and KTaO₃ at room temperature, in r²SCAN+rVV10, PBEsol and the LDA: 5 values are off by a mean 46%, 61% and 32%, or with signs −43%, −61% and −12% (mark 20%). That misses. Scored again afterwards, with each polar cell's own permittivity: 5 values are off by a mean 36%, 42% and 32%, or with signs −33%, −41% and −12%.", "1/ε of rutile, titanates and BaZrO₃ under 50 K, in r²SCAN+rVV10, PBEsol and the LDA: 6 values are off by a mean 32%, 49% and 31%, or with signs −27%, −49% and −2.7% (mark 20%). That misses.", "1/ε between undoped oxides or their axes, in r²SCAN+rVV10, PBEsol and the LDA: 20 changes are off by 23%, 24% and 26% of their mean size (mark 50%); the sign is right in 20, 20 and 20 of 20 (mark 80%). That passes. Scored again afterwards, with each polar cell's own permittivity: 20 changes are off by 24%, 26% and 26% of their mean size; the sign is right in 20, 19 and 20 of 20.", "Whether a crystal, alloy or strained film is ferroelectric when cold, in r²SCAN+rVV10, PBEsol and the LDA: it's right in 17, 15 and 17 of 19 (mark 80%). That passes.", "Anatase's soft mode under strain, with no measurement on strained rutile, in r²SCAN+rVV10, PBEsol and the LDA: 3 changes are off by 113%, 121% and 62% of their mean size (mark 50%); the sign is right in 3, 3 and 3 of 3 (mark 100%). That misses.", "SrTiO₃'s permittivity between ±1 MV/cm at room temperature, from a fit that is probably extrapolated, and which of two directions in rutile a field lowers more, in r²SCAN+rVV10, PBEsol and the LDA: 1 value is off by 39%, 54% and 17%, or with signs 39%, 54% and 17% (mark 30%); the sign is right in 1, 1 and 1 of 1 (mark 100%). That misses.", "Undoped oxides' soft modes at room temperature, in r²SCAN+rVV10, PBEsol and the LDA: 11 values are off by a mean 17%, 27% and 15%, or with signs −14%, −27% and −9% (mark 15%). That misses.", "Lattice constants from rutile to RuO₂, IrO₂ and SnO₂, in r²SCAN+rVV10, PBEsol and the LDA: 6 changes are off by 10%, 17% and 16% of their mean size (mark 20%); the sign is right in 6, 6 and 6 of 6 (mark 100%). That passes.", "Undoped oxides' lattice constants at room temperature, in r²SCAN+rVV10, PBEsol and the LDA: 12 values are off by a mean 0.2%, 0.3% and 1.2%, or with signs −0.2%, −0.3% and −1.2% (mark 0.5%). That passes.", "Undoped oxides' optical permittivity, which for the first method is PBEsol's on its structure, in r²SCAN+rVV10, PBEsol and the LDA: 7 values are off by a mean 15%, 16% and 15%, or with signs 15%, 16% and 15% (mark 10%). That misses.", "Undoped oxides' gaps, mostly optical ones, in HSE06, the dielectric-dependent hybrid, r²SCAN+rVV10, PBEsol and the LDA: 18 values are off by a mean 8%, 6%, 29%, 42% and 40%, or with signs −2.6%, 3.0%, −29%, −42% and −40% (mark 10%); 11 changes are off by 38%, 20%, 38%, 48% and 43% of their mean size (mark 50%); the sign is right in 10, 11, 10, 9 and 10 of 11 (mark 80%). That passes.", "Undoped SrTiO₃ is slightly ferroelectric here in r²SCAN+rVV10 and PBEsol, but not in the LDA, so a change that undoes this can raise its permittivity. The real crystal isn't polar even when cold, because of its ions' quantum motion, which is left out here.", "A ferroelectric cell's permittivity is that of one frozen domain. So a dopant or strain that makes it more polar can lower it here, and yet raise it at room temperature, by bringing the Curie point nearer. No such permittivity has a check against measurements.", "A finer k-mesh moved a soft mode's force constant by up to 0.1 eV/Å² in rutile, anatase and SrTiO₃, which is about 3% of a permittivity of 100, and 30% of one of 1,000. Equivalent axes can differ by as much. Four cases were repeated whole on finer meshes, which moved their gaps by under 1%.", "In the first 63 repeats in Quantum ESPRESSO, with other potentials, PBEsol's 1/ε differed by a median 3%. Soft crystals differed more: KTaO₃'s permittivity was about 330 here and 2,500 there, and BaO's 109 and 75.", "The learned potential slightly favours polar forms. Of the first 135 cells that were searched again from another seed, two ended lower, by 1 and 4 meV per formula unit. "], "doubts": ["Some of these results are doubtful; see the notes after them."], "static_permittivity_normal_to_the_film": {"r²SCAN+rVV10": 1400, "PBEsol": 298, "LDA": 478}, "static_permittivity_along_a_b_c": {"r²SCAN+rVV10": [910, 910, 97.6], "PBEsol": [338, 338, 104], "LDA": [457, 457, 83.3]}, "mean_static_permittivity": {"r²SCAN+rVV10": 640, "PBEsol": 260, "LDA": 332}, "principal_static_permittivities": {"r²SCAN+rVV10": [97.6, 417, 1400], "PBEsol": [104, 298, 378], "LDA": [83.3, 436, 478]}, "optical_permittivity_along_a_b_c": {"PBEsol on the r²SCAN+rVV10 structure": [6.33, 6.33, 6.32], "PBEsol": [6.26, 6.26, 6.29], "LDA": [6.39, 6.39, 6.34]}, "normal to the film": {"static_permittivity's_numerical_range": {"r²SCAN+rVV10": [940, 2730], "PBEsol": [270, 333], "LDA": [411, 570]}, "permittivity_between_fields_of_±1_MV_per_cm": {"r²SCAN+rVV10": 249, "PBEsol": 270, "LDA": 204}, "polarisation_gained_in_each_field_uC_per_cm2": {"r²SCAN+rVV10": [26.95, 16.9], "PBEsol": [36.3, 11.4], "LDA": [18.0, 18.0]}, "energy_stored_in_each_field_J_per_cm3": {"r²SCAN+rVV10": [5.75, 5.62], "PBEsol": [4.75, 4.58], "LDA": [6.48, 6.48]}}, "soft_mode_along_a_b_c_per_cm": {"r²SCAN+rVV10": [44, 44, 158], "PBEsol": [62, 62, 148], "LDA": [74, 74, 166]}, "its_share_of_the_ions'_permittivity": {"r²SCAN+rVV10": [0.77, 0.77, 0.18], "PBEsol": [0.31, 0.31, 0.42], "LDA": [0.52, 0.52, 0.6]}, "the_cell's_lowest_and_highest_optical_vibration_per_cm": {"PBEsol": [62, 849]}, "gap_eV": {"r²SCAN+rVV10": 2.4, "PBEsol": 2.06, "LDA": 2.03, "HSE06": 3.51, "dielectric-dependent hybrid": 3.41}, "dielectric-dependent_hybrid's_share_of_exact_exchange": 0.158, "space_group": {"r²SCAN+rVV10": "Imm2, with a polar distortion", "PBEsol": "Imm2, with a polar distortion", "LDA": "Imma"}, "a_b_c_A": {"r²SCAN+rVV10": [3.883, 3.883, 3.806], "PBEsol": [3.879, 3.879, 3.796], "LDA": [3.844, 3.844, 3.759]}, "angles_deg": {"r²SCAN+rVV10": [90.0, 90.0, 87.7], "PBEsol": [90.0, 90.0, 87.6], "LDA": [90.0, 90.0, 87.5]}, "volume_per_formula_unit_A3": {"r²SCAN+rVV10": 57.34, "PBEsol": 57.06, "LDA": 55.49}, "mean_polar_shift_of_Ti_along_a_b_c_A": {"r²SCAN+rVV10": [-0.015, -0.014, 0.0], "PBEsol": [-0.037, -0.037, 0.0], "LDA": [0.0, 0.0, 0.0]}, "polarisation_of_the_ions'_shifts_by_formal_charges_uC_per_cm2": {"r²SCAN+rVV10": 3.0, "PBEsol": 7.4, "LDA": 0.0}, "mean_angle_at_the_anions_that_join_octahedra_deg": {"r²SCAN+rVV10": 169.8, "PBEsol": 168.1, "LDA": 167.4}, "as_a_film": {"normal_along_a_b_c": [0.71, 0.71, 0.0], "electrode's_a_A": {"r²SCAN+rVV10": [3.806], "PBEsol": [3.796], "LDA": [3.759]}, "strain_of_a_that_sets_the_plane_percent": {"r²SCAN+rVV10": [-2.35], "PBEsol": [-2.5], "LDA": [-2.46]}, "mean_stress_in_the_plane_GPa": {"r²SCAN+rVV10": -9.0, "PBEsol": -8.7, "LDA": -9.4}, "energy_over_the_stress-free_cell_meV_per_formula_unit": {"r²SCAN+rVV10": 72.6, "PBEsol": 72.5, "LDA": 75.8}}, "what_explains_them_in_r²SCAN+rVV10": {"by_element": {"Sr": {"mean_bond_A": 2.695, "shortest_bond_A": 2.557, "coordination": 11.2, "largest_shift_A": 0.02, "mean_PBEsol_born_charge_along_a_b_c_e": [2.55, 2.55, 2.51]}, "Ti": {"mean_bond_A": 1.936, "shortest_bond_A": 1.915, "coordination": 6.0, "largest_shift_A": 0.02, "mean_PBEsol_born_charge_along_a_b_c_e": [7.2, 7.2, 7.39]}, "O": {"largest_shift_A": 0.22, "mean_PBEsol_born_charge_along_a_b_c_e": [-3.25, -3.25, -3.3]}}, "framework's_bonds": {"ideal": 24, "lost": 0, "new": 0}, "valence_edge": {"over_the_mean_potential_at_the_oxygen_cores_eV": 122.16, "elements'_shares": {"O": 0.97}}, "conduction_edge": {"over_the_mean_potential_at_the_oxygen_cores_eV": 124.55, "elements'_shares": {"Ti": 0.92}}}, "changes": {"from": "perovskite SrTiO₃, as a (110) film at 0% biaxial strain", "1000 over the static permittivity normal to the film": {"r²SCAN+rVV10": -1.4, "PBEsol": -1.0, "LDA": 1.0, "methods_agree_on_the_sign": "no", "note": "In r²SCAN+rVV10 this change is only an estimate, since a direction in the cell that it's compared with is too flat to resolve. With a force constant of 0.02 eV/Å² there, 1000 over that cell's permittivity is 2.1, but it could be from 0 to 2.9."}, "1000 over the mean static permittivity": {"r²SCAN+rVV10": 0.0, "PBEsol": 0.5, "LDA": 2.8, "methods_agree_on_the_sign": "too close to tell", "note": "In r²SCAN+rVV10 this change is only an estimate, since a direction in the cell that it's compared with is too flat to resolve. With a force constant of 0.02 eV/Å² there, 1000 over that cell's permittivity is 1.6, but it could be from 0 to 2.5."}, "the permittivity between fields of ±1 MV/cm normal to the film": {"r²SCAN+rVV10": -31.0, "PBEsol": -40.0, "LDA": -33.0, "methods_agree_on_the_sign": "yes"}, "the gap, in eV": {"r²SCAN+rVV10": 0.01, "PBEsol": -0.05, "LDA": 0.06, "HSE06": 0.0, "dielectric-dependent hybrid": -0.02, "methods_agree_on_the_sign": "no"}}, "r²SCAN+rVV10_structure": {"cell_A": [[3.882, 0.076, -3.806], [3.882, 0.076, 3.806], [-0.153, -7.764, 0.0]], "fractional_positions": {"Sr": "0.9986 0.9986 0.5014; 0.0005 0.0005 0.9995; 0.5005 0.5005 0.4995; 0.4986 0.4986 0.0014", "Ti": "0.9984 0.4989 0.7513; 0.9989 0.4984 0.2513; 0.4989 0.9984 0.7513; 0.4984 0.9989 0.2513", "O": "0.0201 0.4811 0.4995; 0.9811 0.5201 0.9995; 0.2312 0.2312 0.7691; 0.4811 0.0201 0.4995; 0.2702 0.2702 0.2297; 0.5201 0.9811 0.9995; 0.2699 0.7312 0.7494; 0.2312 0.7699 0.2494; 0.7312 0.2699 0.7494; 0.7702 0.7702 0.7297; 0.7699 0.2312 0.2494; 0.7312 0.7312 0.2691"}}, "notes_on_the_results": {"doubts": ["In r²SCAN+rVV10 a vibration that carries a dipole is so soft that the static permittivity normal to the film is uncertain by more than 20%.", "The functionals differ more than twofold on the static permittivity normal to the film.", "The cell has a polar distortion in r²SCAN+rVV10 and PBEsol but not in the LDA, so their static permittivities lie on opposite sides of a polar instability.", "In r²SCAN+rVV10 and PBEsol a field of 1 MV/cm seems to switch the cell to another polarisation or form, which may even lie slightly lower, so the permittivity between the fields includes that jump, and may not be reversible.", "In r²SCAN+rVV10 and PBEsol the cell is polar, so its permittivity may be a frozen ferroelectric's, and far from that at room temperature."]}, "run_times": ["a search with the learned potential PET-MAD, 3 runs (20 atoms): 87 to 157 s each on 16 vCPUs (AMD EPYC).", "PBEsol relaxation in VASP, 5 runs (20 atoms): 125 to 2,521 s each on 16 vCPUs (AMD EPYC, Intel Xeon).", "PBEsol forces on displaced atoms in VASP, 5 runs (20 atoms): 741 to 1,289 s each on 16 vCPUs (AMD EPYC).", "r²SCAN+rVV10 relaxation in VASP, 6 runs (20 atoms): 293 to 6,905 s each on 16 vCPUs (AMD EPYC, Intel Xeon).", "PBEsol permittivity and Born charges by perturbation theory in VASP, 3 runs (20 atoms): 551 to 1,308 s each on 16 vCPUs (AMD EPYC).", "r²SCAN+rVV10 forces on displaced atoms in VASP, 7 runs (20 atoms): 424 to 862 s each on 16 vCPUs (AMD EPYC).", "r²SCAN+rVV10 relaxation under constant forces in VASP, 4 runs (20 atoms): 979 to 1,319 s each on 16 vCPUs (AMD EPYC).", "r²SCAN+rVV10 levels on a fine mesh in VASP (20 atoms): 285 s on 16 vCPUs (Intel Xeon).", "PBEsol relaxation under constant forces in VASP, 2 runs (20 atoms): 305 to 408 s each on 16 vCPUs (AMD EPYC).", "PBEsol levels on a fine mesh in VASP, 3 runs (20 atoms): 148 to 176 s each on 16 vCPUs (AMD EPYC).", "LDA relaxation in VASP, 3 runs (20 atoms): 276 to 3,350 s each on 16 vCPUs (AMD EPYC).", "LDA forces on displaced atoms in VASP, 3 runs (20 atoms): 135 to 527 s each on 16 vCPUs (AMD EPYC).", "LDA permittivity and Born charges by perturbation theory in VASP (20 atoms): 485 s on 16 vCPUs (AMD EPYC).", "LDA relaxation under constant forces in VASP (20 atoms): 340 s on 16 vCPUs (AMD EPYC).", "LDA levels on a fine mesh in VASP (20 atoms): 210 s on 16 vCPUs (AMD EPYC).", "HSE06 single point in VASP, 2 runs (20 atoms): 371 to 1,293 s each on 32 vCPUs (AMD EPYC).", "dielectric-dependent hybrid single point in VASP (20 atoms): 362 s on 32 vCPUs (AMD EPYC)."]}